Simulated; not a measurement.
{"formula": "RhCu5Au6", "space_group": "Immm", "property": "Bader charges", "method": {"name": "r²SCAN, with Bader's analysis of the density", "program": "our DFT code", "known_error": "In our tests on over 100 crystals, our DFT code's and VASP's mean charges of an element differed by 0.01 e in the median, and by about 0.3 e at most, in perchlorates, where our DFT code's match a calculation with all the electrons."}, "notes": ["A Bader charge is not an oxidation state: in a salt it's usually smaller, and in an alloy it also counts how the atoms share the space.", "Our own script averages the atoms' charges, and gives any maximum of the density on a bond between two like atoms of a non-metal or metalloid to those atoms.", "Electrons between the atoms, as in an electride, count as an atom's unless the density has a maximum there.", "The values leave out spin–orbit coupling."], "structure": {"cell": {"a": 4.086, "b": 7.18, "c": 12.056}, "sites": [["Rh", "2a", 0, 0, 0], ["Cu", "2d", 0.5, 0, 0.5], ["Cu", "4i", 0, 0, 0.3284], ["Cu", "4j", 0.5, 0, 0.1585], ["Au", "4h", 0, 0.2363, 0.5], ["Au", "8l", 0, 0.2594, 0.1686]], "relaxed_in": "r²SCAN", "starting_structure": "a calculated one from the Alexandria database"}, "values": {"mean_charges_e": {"Rh": 0.0, "Cu": 0.38, "Au": -0.31}, "mean_basin_volumes_Å3": {"Rh": 15.2, "Cu": 10.9, "Au": 17.8}}, "ground_state": {"method": "r²SCAN", "program": "our DFT code", "energy_above_hull_meV_per_atom": 37, "magnetic_order": "none"}, "run_times": {"this_property": ["Our DFT code, r²SCAN single point with Bader charges (12 atoms, 480 k-points): 1.7 min on 4 vCPUs (Intel Xeon)."]}}